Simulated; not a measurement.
{"formula": "Zr8Co2C", "space_group": "C2/m", "property": "Bader charges", "method": {"name": "r²SCAN, with Bader's analysis of the density", "program": "our DFT code", "known_error": "In our tests on over 100 crystals, our DFT code's and VASP's mean charges of an element differed by 0.01 e in the median, and by about 0.3 e at most, in perchlorates, where our DFT code's match a calculation with all the electrons."}, "notes": ["Sites are numbered by element in the order of the structure's list, and are given only where an element's atoms differ by 0.05 e or more.", "A Bader charge is not an oxidation state: in a salt it's usually smaller, and in an alloy it also counts how the atoms share the space.", "Our own script averages the atoms' charges, and gives any maximum of the density on a bond between two like atoms of a non-metal or metalloid to those atoms.", "Electrons between the atoms, as in an electride, count as an atom's unless the density has a maximum there.", "The remaining notes are on the crystal's structure and ground state.", "r²SCAN puts the magnetic metals Cr, Fe and Co too low in energy beside many of their compounds, so one that has been made can seem unstable, most of all where that element is among its competing phases."], "structure": {"cell": {"a": 16.114, "b": 3.314, "c": 7.923, "beta": 95.34}, "sites": [["Zr", "4i", 0.0926, 0, 0.542], ["Zr", "4i", 0.1479, 0, 0.9854], ["Zr", "4i", 0.2874, 0, 0.6647], ["Zr", "4i", 0.4852, 0, 0.8028], ["Co", "4i", 0.3243, 0, 0.2563], ["C", "2a", 0, 0, 0]], "relaxed_in": "r²SCAN", "starting_structure": "a calculated one from the Alexandria database"}, "values": {"mean_charges_e": {"Zr": 0.78, "Co": -2.01, "C": -2.22}, "charges_of_unlike_sites_e": {"Zr1": 0.29, "Zr2": 1.09, "Zr3": 0.54, "Zr4": 1.2}, "mean_basin_volumes_Å3": {"Zr": 19.0, "Co": 21.7, "C": 14.9}}, "ground_state": {"method": "r²SCAN", "program": "our DFT code", "energy_above_hull_meV_per_atom": 50, "magnetic_order": "none"}, "run_times": {"this_property": ["Our DFT code, r²SCAN single point with Bader charges (11 atoms, 450 k-points): 23 s on 16 vCPUs (AMD EPYC)."]}}